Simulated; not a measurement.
{"formula": "CaZn(SO4)2", "space_group": "C2/m", "property": "phonon spectrum", "method": {"name": "harmonic phonons by finite displacements in r²SCAN", "program": "Our DFT code for the forces and phonopy 4.13 for the interpolation, with our own scripts for the force constants and sums", "known_error": "In our tests of r²SCAN, 11 of 136 crystals with a measured structure had an imaginary mode, and in 7 crystals whose lowest mode was at 20i to 73i cm⁻¹, VASP's lay within 9 cm⁻¹ of it."}, "notes": ["The force constants are from frozen waves at 6 distinct wavevectors, on a superlattice that is at least 9 Å across.", "The LO–TO splitting is from Born charges and ε∞ found by perturbation theory in our DFT code with r²SCAN.", "The optical frequencies at Γ are without the shift of the longitudinal modes.", "The zone's boundary is listed only where a wave doubles the cell.", "The dispersion's lines are in the reciprocal axes of the conventional cell, and run from Γ up to the wave that doubles the primitive cell. A point with * is interpolated, which is least sure for the lowest branches, and can make a real mode imaginary. At ζ = 0 the longitudinal modes have their shift for that direction. On a superlattice under 10 Å across, a low mode with * can be off by half or more, as one was in our test of HfVGe.", "A negative frequency is an imaginary one.", "Wavevectors q are in the reciprocal axes of the conventional cell.", "The remaining notes are on the crystal's structure and ground state.", "The gap in r²SCAN is typically 20 to 30% too narrow, by our tests."], "caution": "Some of these results are doubtful; see the notes after them.", "structure": {"cell": {"a": 7.987, "b": 5.249, "c": 7.062, "beta": 92.79}, "sites": [["Ca", "2a", 0, 0, 0], ["Zn", "2c", 0, 0, 0.5], ["S", "4i", 0.3626, 0, 0.7288], ["O", "4i", 0.2468, 0, 0.5628], ["O", "4i", 0.2806, 0, 0.9106], ["O", "8j", 0.0287, 0.2682, 0.276]], "relaxed_in": "r²SCAN", "starting_structure": "a calculated one, made by putting other elements into a structure from the Materials Project or the Crystallography Open Database and relaxing it with the learned potential PET-OMat"}, "values": {"has_imaginary_modes": true, "most_imaginary_frequency_cm-1": -66, "most_imaginary_at": "q = (0, 0, 1/2)", "highest_frequency_cm-1": 1268, "optical_frequencies_at_gamma_cm-1": [-46, 102, 133, 135, 137, 156, 162, 171, 186, 210, 215, 248, 285, 297, 298, 439, 452, 478, 483, 590, 593, 594, 595, 656, 674, 994, 1000, 1019, 1035, 1105, 1108, 1178, 1240], "highest_longitudinal_frequency_at_gamma_cm-1": 1268, "frequencies_at_zone_boundary_cm-1": {"q = (0, 0, 1/2)": [-66, 69, 76, 87, 99, 105, 113, 119, 163, 176, 176, 200, 208, 230, 240, 252, 318, 349, 443, 450, 479, 481, 591, 592, 593, 596, 673, 682, 996, 998, 1018, 1036, 1107, 1116, 1243, 1256], "q = (1, 0, 1/2)": [-46, 76, 99, 119, 135, 138, 144, 161, 165, 166, 172, 204, 209, 212, 240, 249, 264, 290, 444, 458, 473, 495, 591, 593, 594, 601, 665, 672, 998, 1002, 1028, 1046, 1133, 1181, 1215, 1223], "q = (1, 0, 0)": [11, 42, 91, 92, 127, 141, 145, 150, 172, 182, 188, 204, 206, 223, 240, 250, 257, 296, 445, 455, 468, 500, 587, 595, 600, 601, 664, 673, 998, 1003, 1028, 1045, 1148, 1160, 1222, 1226], "q = (1/2, 1/2, 0)": [34, 79, 94, 116, 122, 129, 151, 158, 175, 178, 183, 206, 228, 235, 249, 257, 288, 293, 438, 442, 479, 499, 586, 594, 601, 605, 654, 674, 987, 990, 1063, 1077, 1113, 1166, 1203, 1224], "q = (1/2, 1/2, 1/2)": [68, 73, 113, 116, 129, 132, 145, 155, 171, 177, 194, 200, 222, 235, 245, 257, 271, 296, 439, 440, 489, 492, 587, 592, 600, 602, 665, 668, 986, 989, 1071, 1075, 1124, 1139, 1204, 1231]}, "dispersion_cm-1": {"(ζ, 0, 0)": {"ζ = 0": [-46, 0, 0, 0, 102, 133, 135, 137, 156, 162, 171, 186, 215, 248, 257, 292, 299, 319, 439, 459, 478, 483, 593, 594, 595, 603, 657, 674, 1000, 1002, 1019, 1035, 1108, 1147, 1240, 1240], "ζ = 1/2*": [-26, 39, 57, 87, 118, 122, 136, 152, 158, 169, 180, 186, 213, 233, 251, 268, 288, 301, 447, 454, 470, 494, 587, 594, 601, 602, 655, 680, 1000, 1003, 1022, 1042, 1126, 1157, 1224, 1239], "ζ = 1": [11, 42, 91, 92, 127, 141, 145, 150, 172, 182, 188, 204, 206, 223, 240, 250, 257, 296, 445, 455, 468, 500, 587, 595, 600, 601, 664, 673, 998, 1003, 1028, 1045, 1148, 1160, 1222, 1226]}, "(0, ζ, 0)": {"ζ = 0": [0, 0, 0, 23, 115, 133, 135, 137, 156, 162, 171, 202, 210, 248, 285, 297, 299, 300, 439, 452, 478, 483, 590, 593, 595, 602, 656, 674, 994, 1000, 1019, 1105, 1108, 1171, 1178, 1240], "ζ = 1/2*": [61, 78, 105, 120, 129, 131, 154, 158, 167, 169, 197, 216, 222, 239, 245, 266, 269, 287, 436, 446, 479, 499, 579, 589, 600, 611, 659, 668, 987, 991, 1065, 1094, 1117, 1158, 1196, 1220], "ζ = 1": [11, 42, 91, 92, 127, 141, 145, 150, 172, 182, 188, 204, 206, 223, 240, 250, 257, 296, 445, 455, 468, 500, 587, 595, 600, 601, 664, 673, 998, 1003, 1028, 1045, 1148, 1160, 1222, 1226]}, "(0, 0, ζ)": {"ζ = 0": [-46, 0, 0, 0, 102, 133, 137, 140, 156, 171, 186, 186, 211, 215, 248, 286, 299, 345, 439, 453, 478, 483, 591, 593, 594, 595, 674, 680, 994, 1000, 1019, 1035, 1108, 1116, 1240, 1258], "ζ = 1/4*": [-57, 39, 46, 63, 99, 116, 133, 138, 152, 171, 187, 191, 209, 223, 250, 261, 313, 347, 441, 452, 479, 482, 591, 593, 593, 595, 673, 681, 995, 999, 1018, 1036, 1107, 1116, 1242, 1257], "ζ = 1/2": [-66, 69, 76, 87, 99, 105, 113, 119, 163, 176, 176, 200, 208, 230, 240, 252, 318, 349, 443, 450, 479, 481, 591, 592, 593, 596, 673, 682, 996, 998, 1018, 1036, 1107, 1116, 1243, 1256]}}, "density_of_states": {"bin_width_cm-1": 100, "percent_of_modes": [8, 23, 17, 1, 11, 8, 9, 0, 0, 5, 6, 6, 5], "percent_imaginary": 0.6}, "mean_frequency_cm-1": null, "zero_point_energy_meV_per_atom": null, "vibrational_entropy_J_per_K_mol_atoms": null, "isochoric_heat_capacity_J_per_K_mol_atoms": null}, "ground_state": {"method": "r²SCAN", "program": "our DFT code", "energy_above_hull_meV_per_atom": 16, "magnetic_order": "none"}, "notes_on_the_results": {"notes": ["There are imaginary modes at 3 of the 6 wavevectors that were calculated. The lowest calculated mode is 66i cm⁻¹ at q = (0, 0, 1/2). It has 68% of its kinetic energy on O and 32% on Ca. So the crystal would distort at 0 K, unless zero-point motion prevents it. Heat can make such a structure stable, which harmonic phonons can't show.", "The sums over the modes don't count as values, since they need every mode to be real. With every imaginary mode, which is 0.6% of all, taken as a real one of the same size, the sums over the zone give a mean frequency of 486 cm⁻¹, a zero-point energy of 90.4 meV per atom, and at 298 K an entropy of 18.7 and a heat capacity of 16.4 J/(K·mol of atoms). The lowest gap in the spectrum runs from 349 to 436 cm⁻¹."]}, "run_times": {"this_property": ["Our DFT code, r²SCAN single point, 27 runs (12 atoms, 128 k-points): 14 to 20 s each on 4 vCPUs (AMD EPYC), summing to 8.2 min.", "Our DFT code, r²SCAN single point, 74 runs (24 atoms, 64 k-points): 8 to 18 s each on 16 vCPUs (AMD EPYC), summing to 14 min.", "Our DFT code, r²SCAN DFPT permittivity and Born charges with their ground state (12 atoms, 60 k-points, further k-points of its own for the field's response): 14 s on 16 vCPUs (AMD EPYC).", "phonopy, phonon spectrum and thermal properties from given force constants (12 atoms): 10 s on 4 vCPUs (Intel Xeon).", "phonopy, phonon density of states from given force constants (12 atoms): 5 s on 4 vCPUs (Intel Xeon).", "phonopy, phonon dispersion from given force constants (12 atoms): 2 s on 4 vCPUs (Intel Xeon).", "Together these used 4.4 vCPU-hours."]}}